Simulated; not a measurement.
{"formula": "Sr5Bi2OS", "space_group": "P4/mmm", "property": "Seebeck coefficient against doping and temperature", "of": {"carriers": "holes"}, "method": {"name": "Boltzmann equation at a constant relaxation time, on HSE06's bands with spin–orbit coupling", "program": "The DFT code and BoltzTraP2 26.3.1", "known_error": "In our tests on 16 doped crystals with gaps under 1 eV in r²SCAN, it missed 66 measured coefficients by 20 μV/K in the median, and nine in ten by under 70. Our tests had bands that were fitted to HSE06's levels at fewer k-points. Our checks add no k-points between the lines that a note describes, so a value can occasionally be off by several times what they show, above all where many bands cross near an edge, as in a supercell."}, "notes": ["Each mass is that of one parabolic band with as many holes and the same conductivity or Seebeck coefficient.", "While one sign of carrier conducts, the coefficient depends on how the relaxation time changes with energy, and not on its length. The second set of values has scattering in proportion to the density of states, which in doped crystals missed measurements by more, nearly always falling short, and sometimes had the wrong sign.", "The highest power factor is sought among the dopings of 10¹⁷ to 10²¹ per cm³ that give the coefficient the carriers' own sign, and leave the Fermi level within 0.5 eV of the gap.", "Doping only moves the Fermi level in the static crystal's bands, which is crude at 10²¹ per cm³. Phonon drag and polarons are left out, and whether the crystal can be so doped or so heated isn't calculated.", "The remaining notes are on the crystal's structure and ground state.", "Without spin–orbit coupling, the gap in r²SCAN+rVV10 of a compound of Pb, Bi or Po can be far wider than the real one, as it is in PbTe and Bi₂Te₃.", "With spin–orbit coupling a gap in r²SCAN+rVV10 is usually too narrow, so it needn't be nearer the real one than the gap without."], "caution": "Some of these results are doubtful; see the notes after them.", "values": {"net_doping_per_cm3": [1e+18, 1e+19, 1e+20, 1e+21], "seebeck_coefficient_microvolt_per_K": {"300 K": [324, 150, 32, null], "600 K": [417, 226, 68, null], "900 K": [460, 274, 104, null]}, "seebeck_coefficient_with_scattering_by_density_of_states_microvolt_per_K": {"300 K": [261, 94, 10, null], "600 K": [357, 171, 27, null], "900 K": [407, 218, 48, null]}, "seebeck_coefficient_by_axis_microvolt_per_K": {"a": {"300 K": [326, 151, 32, null], "600 K": [418, 227, 67, null], "900 K": [462, 274, 101, null]}, "c": {"300 K": [288, 102, 40, null], "600 K": [369, 180, 137, null], "900 K": [361, 291, 227, null]}}, "conductivity_over_relaxation_time_1e18_per_ohm_m_s": {"300 K": [0.16, 1.5, 9.9, null], "600 K": [0.13, 1.3, 9.2, null], "900 K": [0.11, 1.1, 8.3, null]}, "conductivity_over_relaxation_time_by_axis_1e18_per_ohm_m_s": {"a": {"300 K": [0.23, 2.2, 15, null], "600 K": [0.2, 1.9, 14, null], "900 K": [0.17, 1.6, 12, null]}, "c": {"300 K": [0.015, 0.12, 0.27, null], "600 K": [0.0089, 0.075, 0.36, null], "900 K": [0.0073, 0.061, 0.5, null]}}, "undoped_seebeck_coefficient_microvolt_per_K": {"600 K": 155, "900 K": 89}, "undoped_seebeck_coefficient_with_scattering_by_density_of_states_microvolt_per_K": {"600 K": 417, "900 K": 298}, "undoped_seebeck_coefficient_by_axis_microvolt_per_K": {"a": {"600 K": 285, "900 K": 190}, "c": {"600 K": -801, "900 K": -624}}, "undoped_conductivity_over_relaxation_time_1e18_per_ohm_m_s": {"600 K": 0.00055, "900 K": 0.018}, "undoped_conductivity_over_relaxation_time_by_axis_1e18_per_ohm_m_s": {"a": {"600 K": 0.00072, "900 K": 0.024}, "c": {"600 K": 0.0002, "900 K": 0.0068}}, "undoped_carriers_of_each_sign_per_cm3": {"600 K": 2400000000000000.0, "900 K": 9.5e+16}, "fermi_level_below_the_valence_band_top_eV": {"300 K": [-0.03, 0.05, 0.24, null], "600 K": [-0.12, 0.01, 0.22, null], "900 K": [-0.24, -0.05, 0.2, null]}, "conductivity_mass_in_electron_masses": {"300 K": [0.18, 0.19, 0.29, null], "600 K": [0.21, 0.22, 0.31, null], "900 K": [0.25, 0.26, 0.34, null]}, "seebeck_mass_in_electron_masses": {"300 K": [0.27, 0.28, 0.23, null], "600 K": [0.28, 0.28, 0.25, null], "900 K": [0.28, 0.28, 0.27, null]}, "highest_power_factor_over_relaxation_time_1e10_W_per_m_K2_s": {"300 K": 3.3, "600 K": 7.3, "900 K": 11}, "doping_at_that_power_factor_per_cm3": {"300 K": 1e+19, "600 K": 2e+19, "900 K": 4e+19}, "seebeck_coefficient_at_that_power_factor_microvolt_per_K": {"300 K": 133, "600 K": 161, "900 K": 168}, "gap_of_these_bands_eV": 0.9}, "structure": {"cell": {"a": 4.886, "c": 11.716}, "sites": [["Sr", "1a", 0, 0, 0], ["Sr", "2e", 0, 0.5, 0.5], ["Sr", "2h", 0.5, 0.5, 0.2458], ["Bi", "2g", 0, 0, 0.2895], ["O", "1d", 0.5, 0.5, 0.5], ["S", "1c", 0.5, 0.5, 0]], "relaxed_in": "r²SCAN+rVV10", "starting_structure": "a calculated one from the Alexandria database"}, "ground_state": {"method": "r²SCAN+rVV10", "program": "dft", "energy_above_hull_meV_per_atom": 76, "magnetic_order": "none"}, "notes_on_the_results": {"notes": ["HSE06's levels were calculated at every k-point. A rough fit to them, from r²SCAN's bands, served only to choose the first of those k-points.", "The bands have a gap of 0.90 eV, against a gap of 0.71 eV in r²SCAN with spin–orbit coupling.", "Within 0.3 eV of their top, the valence bands have maxima at Γ (one valley).", "The sums count the calculated bands' states within 1.2 eV of the band edges, with BoltzTraP2's limit on the Fermi function's argument (fd._FD_XMAX) set to 60. For the second set, our script finds the mean squared velocity at each energy in bins of 0.005 meV, on up to eight randomly shifted k-meshes.", "BoltzTraP2 interpolated the bands from 294 k-points that symmetry leaves distinct, and misses further points near the edges by about 1 meV. The crystal's lattice planes lie up to 11.7 Å apart, so each k-point near a band edge was put on a line of 16 across the zone, at right angles to those planes. As a check, the sums were repeated with lines of half as many, and with a Fourier series that is smoother from one line to the next, each time with other random shifts. That changes the given tables of Seebeck coefficients and conductivities by 3% or less, with a coefficient's size taken as at least 86 μV/K and at most 500.", "The undoped values hang on the gap, and the coefficient above all on the assumption that electrons and holes have the same relaxation time. At 600 and 900 K they hold only for a perfect crystal, since a real one's defects can outnumber so few carriers. At 300 K so few carriers cross the gap that they aren't given.", "A null Seebeck coefficient at one doping is where the Fermi level would lie over 0.5 eV beyond the gap, which wasn't calculated.", "The values without an axis are for grains of all orientations side by side. It can conduct under 5% as well along c as it does at best, so the coefficient there is of little use, and a few carriers of the other sign can set it."]}, "run_times": {"this_property": ["r²SCAN single point, 2 runs (9 atoms): 7 s (32 k-points) and 11 s (128 k-points) on 4 vCPUs (AMD EPYC).", "r²SCAN single point with band energies, 2 runs (9 atoms, 32 k-points): 8 s (bands at 7 k-points) and 16 s (bands at 46 k-points) on 4 vCPUs (AMD EPYC).", "r²SCAN+SOC single point with band energies, 4 runs (9 atoms, 32 k-points): from 16 s (bands at 24 k-points) to 26 s (bands at 40 k-points) on 16 vCPUs (Intel Xeon), summing to 79 s.", "r²SCAN+SOC single point with band energies, 3 runs (9 atoms, 32 k-points): from 32 s (bands at 6 k-points) to 46 s (bands at 8 k-points) on 4 vCPUs (Intel Xeon), summing to 2.0 min.", "Gaussian-process model of a hybrid's correction to the bands, 4 runs: 1 to 3 s each on 4 vCPUs (Intel Xeon), summing to 8 s.", "HSE06+SOC single point with band energies, 3 runs (9 atoms, 16 k-points, light settings): from 61 s (bands at 20 k-points) to 2.2 min (bands at 16 k-points) on 16 vCPUs, summing to 5.4 min.", "HSE06+SOC single point with band energies, 2 runs (9 atoms, 16 k-points, light settings): 29 min (bands at 136 k-points) and 42 min (bands at 185 k-points) on 16 vCPUs (Intel Xeon).", "BoltzTraP2, band interpolation and Boltzmann transport, 3 runs (9 atoms, 8 bands): from 11 s (294 irreducible k-points) to 17 s (197 irreducible k-points) on 4 vCPUs (AMD EPYC), summing to 44 s.", "BoltzTraP2, band interpolation and search for valleys (9 atoms, 8 bands, 108 irreducible k-points): 4 s on 4 vCPUs (AMD EPYC).", "Together these used 21 vCPU-hours."]}}